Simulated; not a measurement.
{"reaction": "[TaO(C₆H₄O₂)(OH)₂(H₂O)]⁻ ⇌ [TaO(C₆H₄O₂)(OH)₃]²⁻ + H⁺", "what": "Loss of a proton from Ta(V) with 1 × catecholate, at a net charge of −1", "ligand": {"name": "catecholate", "as_a_neutral_molecule": "C₆H₆O₂", "SMILES_without_its_movable_protons,_and_with_its_donors_numbered": "[O-:1]c1ccccc1[O-:2]"}, "about": "An equilibrium in water at 25 °C and infinite dilution, of the sort that decides what wet etches, cleans and polishes dissolve and keep in solution. A complex here has one central atom, and is given in its lowest form found, with whatever number of bound waters that has. Ions and ligands are crossed to fill series, so many of these species would really precipitate, polymerise or react further, or form too slowly to be seen, and none of that is considered.", "series": ["Loss of a proton from M(V) with 1 × catecholate, at a net charge of −1", "Loss of a proton from Ta(V) with 1 × L, at a net charge of −1", "Loss of a proton from Ta(V) with n × catecholate, at a net charge of −1", "Loss of a proton from Ta(V) with 1 × catecholate, at a net charge of q"], "method": {"solvent": "There are two models of the water, both inside a continuum. The fuller one gives each solute 12 explicit outer waters, beyond any that are bound to its centre. The other has no outer waters. The continuum has no hydrogen bonds, and hydrates small or highly charged ions too weakly, so without outer waters a reaction that neutralises charge is often too favourable by many powers of ten.", "structures": "The learned potential OrbMol-v2, with a cheap continuum and corrections from DFT, searched the number of bound waters, the donors, the protons' places, the shape and the conformation. The lowest forms were then relaxed in B3LYP-D4 by PySCF, in C-PCM water with SMD's radii, with def2-SVP on H to F, def2-TZVP on heavier atoms (less the main groups' f functions), and diffuse functions on N, chalcogens and halogens. They were ranked by their free energy in ωB97M-V, the main method, less 8 kJ/mol for each bound water, which is our estimate of its gain from outer waters. The lowest was given outer waters, as were any close second and any likely form with one or two more bound waters, which may last only among outer ones. The lowest of those was then taken, by that method and the potential's vibrations, or by DFT's own where those were in doubt. It's used in every method. The model with no outer waters uses the form from which that cluster was begun, which needn't be its own lowest. Except under its clusters, a species is described below as it is with no outer waters.", "outer_waters": "The learned potential searched about 250 arrangements of the outer waters on that form, and B3LYP-D4 relaxed the whole of the likeliest cluster in which the solute keeps its protons and ligands. Its vibrations are from one-sided differences of DFT's forces, less the potential's estimate of their anharmonic error. A solute X has the chemical potential of X(H₂O)₁₂, less that of (H₂O)₁₂ at a twelfth of the liquid's concentration. One minimum so stands for the liquid's many arrangements. Bound waters may come off as it relaxes, which leaves more than 12 outer ones, and those further ones are subtracted at water's own chemical potential. The solute's conformation isn't searched again among the waters, so it may keep an inner hydrogen bond that they would really open. A free ligand, or an ion with only water's ligands, usually has the mean of two or three independent searches. Any CCSD(T) value with outer waters is ωB97M-V's, plus what CCSD(T) changes in the reaction without them, in which each proton is for this counted as H₃O⁺ less H₂O. There is none if a species has another form among the waters.", "free_energies": "All methods share the terms for nuclear motion: a rigid rotor with B3LYP-D4's unscaled harmonic vibrations, from differences of its forces, with Grimme's free-rotor entropy for modes under about 100 cm⁻¹. Small imaginary wavenumbers, which waters' nearly free turns often give, count as real. The terms include the spin's multiplicity and the symmetry number, which for a complex and its clusters is that of its donors on the nearest ideal polyhedron, halved if it's chiral and its ligand isn't. A linear complex has the whole molecule's, if that is larger. Other forms, conformers and orbital degeneracy aren't counted. Solutes are at 1 mol/L, and water is the pure liquid.", "stand_ins": "So it searched again, with a closed-shell element standing in for the centre, for the forms and outer waters of [TaO(C₆H₄O₂)(OH)₂(H₂O)]⁻, and for the forms and outer waters of [TaO(C₆H₄O₂)(OH)₃]²⁻. DFT relaxed both results with the real element, and the second was taken if it was clearly lower or a new form.", "energies": "Final energies are single points by PySCF, in the def2-TZVPD basis with density fitting, in SMD's continuum of water at 25 °C, with SMD18's radii for Br and I and at least 2 Å for each metal. Elements past Kr have def2's scalar-relativistic core potentials, and there is no other relativity, no spin–orbit coupling and no counterpoise correction. The second continuum is C-PCM, with 1.2 times the van der Waals radii (1.32 Å for H, and at least 2.4 Å for metals) and no surface tensions. The values in a vacuum are on the same structures. There most ions with two or more negative charges don't bind their last electrons, which only the basis holds in. CCSD(T) is a composite estimate of its basis limit in a vacuum, with ωB97M-V's solvation energy added: Hartree–Fock in quadruple zeta, MP2's correlation extrapolated from triple and quadruple zeta (both by PySCF), and Psi4's DLPNO-CCSD(T) less its local MP2 in triple zeta, with its normal cut-offs, but for a tight one on pairs and looser ones on triples. The bases are jun-cc-pV(n+d)Z for H, B to F and Al to Cl, cc-pwCVnZ for the d block, and aug-cc-pwCVnZ less its highest diffuse shell for the heavier p block, with core potentials from Cu on. The d block's outer cores and the heavier p block's d shells are correlated, and other cores are frozen. On 14 small reactions of ours, the local approximation was 0.014 eV (0.6% of their mean size) from canonical CCSD(T) on average, and at most 0.04 eV (3%), and bound every complex a little too weakly. The local approximation can err more for a metal's oxo ions than for other species. On seven such reactions it was within 0.04 eV of canonical CCSD(T) for four, and off by 1.0, 2.2 and 2.3 powers of ten for the rest, the last being for HMnO₄'s pKa with no outer waters, which it puts at −2.0 against the canonical −4.3 (about 50% off).", "water": "With outer waters, a water molecule's chemical potential is the step from (H₂O)₁₂ to (H₂O)₁₃, by the means of about 16 searches of each. Without them, it's that of one molecule in the continuum, at 55.34 mol/L.", "protons": "With outer waters, the proton's chemical potential is calculated, as the step from (H₂O)₁₂ to H⁺(H₂O)₁₂. Without them it isn't calculated: its hydration free energy is −1112.5 kJ/mol, which Tissandier and colleagues derived from measurements (as given by Kelly, Cramer and Truhlar, J. Phys. Chem. B 111, 408).", "properties": "Charges, spins and Wiberg's bond orders are of ωB97M-V's orbitals in SMD, in intrinsic atomic orbitals that are built on the free atoms' Hartree–Fock orbitals. The frontier levels are that calculation's too, where the lowest empty one is often a diffuse state, and the dipole is about the centre of mass.", "tests": "Of 464 species that were searched again with twice the starts, 13 came out over 14 kJ/mol lower with outer waters, which is 2.5 powers of ten in a constant, and 13 as much higher. The largest fall was 25 kJ/mol. Of 925 searches of outer waters on ions that had several, 1 ended over 25 kJ/mol above their middle one, or the lower of two. Such a stray is left out, but wouldn't be noticed in a complex with a ligand, which nearly always has only one. In 189 reactions with no outer waters, ωB97M-V/def2-QZVPPD was 2.9 kJ/mol from the main method on average (4.2% of their free energies' mean size). In 189 reactions with no outer waters, ωB97M-V by Psi4 was 0.9 kJ/mol from the main method on average (1.3% of their free energies' mean size).", "runs": "The runs below include those on rival forms, whose warnings needn't apply to the forms that are used."}, "results": [{"model": "with 12 outer waters", "equation": "[TaO(C₆H₄O₂)(OH)₂(H₂O)]⁻ ⇌ [TaO(C₆H₄O₂)(OH)₃]²⁻ + H⁺", "known_error": "Against 183 pKa values of complexes and oxoacids that were measured, or follow from measured constants, ωB97M-V's values with 12 outer waters were 1.6 powers of ten off on average (26% of their mean size), with a mean error of −0.3. The other methods' average misses were: PBE0-D3(BJ) 2.2, r²SCAN-D4 2.6, CCSD(T) 2.1 (on 81). Between like-charged cases that differ only in the ion or the ligand, the 1548 changes were off by 55% of their measured mean size, and 90% of the 1221 of a power of ten or more had the right sign. Within one oxidation state, the 563 changes were off by 80% of their measured mean size, and 85% of the 362 of a power of ten or more had the right sign. The check of ωB97M-V, whose marks were 2 powers of ten, 50% and 85%, was missed. For the 29 with this case's charges, the mean error was +0.0, with a standard deviation of 1.6. Too few have this ion or this ligand to give an error for those.", "scatter": "Independent searches of one solute's outer waters scatter by about 6 kJ/mol, which here is a standard deviation of about 1.4 in the value.", "pKa": {"ωB97M-V": 7.0, "PBE0-D3(BJ)": 6.9, "r²SCAN-D4": 6.0, "CCSD(T)": 8.2}, "agreement": "The 4 methods agree in sign, and span 2.2, or 31% of ωB97M-V's value. They share the structures and the model of the water, whose errors aren't in that spread."}, {"model": "with no outer waters", "equation": "[TaO(C₆H₄O₂)(OH)₂(H₂O)]⁻ ⇌ [TaO(C₆H₄O₂)(OH)₃]²⁻ + H⁺", "known_error": "Against 184 pKa values of complexes and oxoacids that were measured, or follow from measured constants, ωB97M-V's values with no outer waters were 3.7 powers of ten off on average (61% of their mean size), with a mean error of −1.6. The other methods' average misses were: PBE0-D3(BJ) 3.7, r²SCAN-D4 3.6, LC-ωPBE-D3(BJ) 3.8, CCSD(T) 4.3 (on 98). Between like-charged cases that differ only in the ion or the ligand, the 1583 changes were off by 91% of their measured mean size, and 87% of the 1256 of a power of ten or more had the right sign. Within one oxidation state, the 564 changes were off by 118% of their measured mean size, and 85% of the 363 of a power of ten or more had the right sign. The check of ωB97M-V, whose marks were 2 powers of ten, 50% and 85%, was missed. For the 29 with this case's charges, the mean error was +2.8, with a standard deviation of 2.9. Too few have this ion or this ligand to give an error for those.", "pKa": {"ωB97M-V": 10.1, "PBE0-D3(BJ)": 13.1, "r²SCAN-D4": 11.7, "LC-ωPBE-D3(BJ)": 12.8, "CCSD(T)": 13.0}, "agreement": "The 5 methods agree in sign, and span 3.0, or 30% of ωB97M-V's value. They share the structures and the model of the water, whose errors aren't in that spread.", "in_another_continuum": {"ωB97M-V in C-PCM": 11.9}}], "free_energy's_parts_kJ_per_mol": {"ωB97M-V energy in a vacuum": 1718.9, "ωB97M-V SMD solvation": -499.4, "the protons' cited hydration": -1112.5, "B3LYP-D4 nuclear motion, with spin and symmetry": -49.1, "total with no outer waters": 57.9, "ωB97M-V change to the model with outer waters": -17.7, "total with 12 outer waters": 40.2}, "species": [{"species": "[TaO(C₆H₄O₂)(OH)₂(H₂O)]⁻", "spin": "singlet", "coordination_number": 6, "shape": "distorted octahedral", "opposite_each_other": ["H₂O and O", "OH and phenolic O of C₆H₄O₂", "OH and phenolic O of C₆H₄O₂"], "bonds_to_the_centre": [{"donor": "phenolic O of C₆H₄O₂", "B3LYP-D4_lengths_Å": [2.074, 2.074], "ωB97M-V_bond_orders": [0.57, 0.57]}, {"donor": "O", "B3LYP-D4_lengths_Å": [1.782], "ωB97M-V_bond_orders": [1.64]}, {"donor": "OH", "B3LYP-D4_lengths_Å": [1.978, 1.978], "ωB97M-V_bond_orders": [0.79, 0.79]}, {"donor": "H₂O", "B3LYP-D4_lengths_Å": [2.492], "ωB97M-V_bond_orders": [0.17]}], "ωB97M-V_charges_e": {"Ta": 1.87, "C₆H₄O₂": -1.21, "O": -0.85, "H₂O": 0.11, "OH, on average": -0.47}, "most_positive_proton": {"on": "O", "ωB97M-V_charge_e": 0.427, "B3LYP-D4_bond_length_Å": 0.971}, "ωB97M-V_levels_eV": {"highest filled": -7.656, "lowest empty": 0.801}, "ωB97M-V_dipole_D": 12.88, "ωB97M-V_SMD_solvation_energy_kJ_per_mol": -323.0, "CCSD_T1_diagnostic": 0.0174, "B3LYP-D4_zero_point_energy_kJ_per_mol": 365.2, "symmetry_number": 1, "searched": {"relaxations by the learned potential": 1056, "constitutions ranked by DFT": 96, "forms that DFT began to relax": 26}, "other_forms": [{"form": "[Ta(C₆H₄O₂)(OH)₄]⁻", "spin": "singlet", "shape": "octahedral", "donors": {"phenolic O of C₆H₄O₂": 2, "OH": 4}, "free_energy_above_it_with_no_outer_waters_kJ_per_mol": {"ωB97M-V": -3.0, "PBE0-D3(BJ)": -1.3, "r²SCAN-D4": -3.5, "LC-ωPBE-D3(BJ)": -4.1}}, {"form": "[TaO(C₆H₄O₂)(OH)₂]⁻", "spin": "singlet", "shape": "square pyramidal", "donors": {"phenolic O of C₆H₄O₂": 2, "OH": 2, "O": 1}, "free_energy_above_it_with_no_outer_waters_kJ_per_mol": {"ωB97M-V": 8.4, "PBE0-D3(BJ)": 1.7, "r²SCAN-D4": 8.3, "LC-ωPBE-D3(BJ)": 4.7}}], "B3LYP-D4_harmonic_wavenumbers_cm⁻¹": "45i 53 85 102 136 159 179 190 217 222 227 238 261 270 307 310 336 383 461 463 516 536 562 568 580 609 630 652 669 755 760 824 861 869 877 943 986 1034 1104 1143 1220 1282 1283 1378 1478 1513 1579 1628 1630 3169 3178 3185 3193 3753 3816 3818 3828", "B3LYP-D4_atoms_Å": "Ta 0.000 0.000 0.000; O -1.812 -0.901 -0.450; C -2.932 -0.335 0.042; C -4.232 -0.779 -0.204; C -5.314 -0.092 0.376; C -5.092 1.024 1.188; C -3.784 1.476 1.438; C -2.708 0.797 0.866; O -1.410 1.124 1.025; H -4.394 -1.652 -0.842; H -6.334 -0.436 0.185; H -5.939 1.553 1.634; H -3.599 2.347 2.071; O 0.639 -1.061 1.281; O -0.789 1.490 -1.836; O 1.255 1.515 0.208; O 0.767 -0.924 -1.571; H 1.099 2.353 -0.251; H -1.191 2.307 -1.499; H -1.487 1.071 -2.365; H 0.493 -0.680 -2.467", "forms_compared_with_outer_waters": {"about": "Each is from its own search, and as DFT left it. Their free energies are by ωB97M-V and the learned potential's vibrations, and are unsure by about 10 kJ/mol. ", "forms": [{"form": "[TaO(C₆H₄O₂)(OH)₂(H₂O)]⁻", "spin": "singlet", "shape": "octahedral", "donors": {"phenolic O of C₆H₄O₂": 2, "O": 1, "H₂O": 1, "OH": 2}, "free_energy_kJ_per_mol": 0}, {"form": "[Ta(C₆H₄O₂)(OH)₄]⁻", "spin": "singlet", "shape": "octahedral", "donors": {"phenolic O of C₆H₄O₂": 2, "OH": 4}, "free_energy_kJ_per_mol": 5}]}, "its_clusters_with_outer_waters": [{"hydrogen_bonds_given_to_the_outer_waters": 4, "hydrogen_bonds_taken_from_them": 6, "ωB97M-V_charge_on_them_e": -0.13, "B3LYP-D4_bonds_to_the_centre_Å": {"phenolic O of C₆H₄O₂": [2.085, 2.099], "O": [1.794], "OH": [1.962, 1.962], "H₂O": [2.405]}, "ωB97M-V_chemical_potential_less_that_with_no_outer_waters_kJ_per_mol": -15.2}], "the_first_cluster's_B3LYP-D4_atoms_Å": "Ta 0.000 0.000 0.000; O -1.335 -1.146 -1.144; C -2.637 -1.109 -0.796; C -3.671 -1.704 -1.521; C -4.993 -1.582 -1.055; C -5.265 -0.876 0.119; C -4.226 -0.278 0.852; C -2.914 -0.394 0.393; O -1.827 0.135 0.996; H -3.441 -2.260 -2.434; H -5.807 -2.045 -1.618; H -6.294 -0.785 0.476; H -4.433 0.274 1.772; O 0.782 -1.289 0.972; O -1.029 1.772 -1.259; O 0.687 1.539 1.004; O 1.168 -0.037 -1.576; H 0.551 2.499 0.815; H -1.561 2.415 -0.724; H -1.611 1.474 -1.999; H 0.837 0.260 -2.462; O 1.292 1.199 3.642; H 1.132 1.340 2.674; H 1.043 0.256 3.775; O -0.669 2.870 4.480; H 0.063 2.234 4.257; H -0.959 2.620 5.370; O 1.924 -2.546 -2.475; H 1.149 -3.072 -2.169; H 1.750 -1.652 -2.093; O -2.513 0.872 -3.376; H -3.108 1.493 -3.825; H -3.086 0.159 -3.045; O 1.063 -1.932 -5.006; H 0.350 -2.553 -5.217; H 1.400 -2.223 -4.118; O 0.951 3.506 -2.170; H 0.251 2.841 -1.975; H 0.575 4.068 -2.864; O 0.592 -1.513 3.648; H -0.345 -1.640 3.862; H 0.627 -1.494 2.654; O -2.565 2.247 2.569; H -2.241 1.430 2.120; H -1.889 2.468 3.253; O 0.416 4.249 0.485; H -0.565 4.224 0.435; H 0.696 4.166 -0.454; O 0.231 0.548 -4.085; H -0.739 0.576 -3.963; H 0.427 -0.328 -4.492; O -2.280 3.620 0.301; H -2.465 3.191 1.184; H -3.082 4.101 0.050; O -0.468 -3.682 -1.605; H -0.988 -4.036 -2.341; H -0.822 -2.768 -1.460"}, {"species": "[TaO(C₆H₄O₂)(OH)₃]²⁻", "spin": "singlet", "coordination_number": 6, "shape": "octahedral", "opposite_each_other": ["O and phenolic O of C₆H₄O₂", "OH and OH", "OH and phenolic O of C₆H₄O₂"], "bonds_to_the_centre": [{"donor": "phenolic O of C₆H₄O₂", "B3LYP-D4_lengths_Å": [2.079, 2.214], "ωB97M-V_bond_orders": [0.56, 0.37]}, {"donor": "O", "B3LYP-D4_lengths_Å": [1.803], "ωB97M-V_bond_orders": [1.58]}, {"donor": "OH", "B3LYP-D4_lengths_Å": [2.008, 2.041, 2.042], "ωB97M-V_bond_orders": [0.72, 0.66, 0.66]}], "ωB97M-V_charges_e": {"Ta": 1.86, "C₆H₄O₂": -1.34, "OH, on average": -0.54, "O": -0.89}, "most_positive_proton": {"on": "O", "ωB97M-V_charge_e": 0.39, "B3LYP-D4_bond_length_Å": 0.968}, "ωB97M-V_levels_eV": {"highest filled": -7.307, "lowest empty": 0.963}, "ωB97M-V_dipole_D": 10.21, "ωB97M-V_SMD_solvation_energy_kJ_per_mol": -822.4, "CCSD_T1_diagnostic": 0.0181, "B3LYP-D4_zero_point_energy_kJ_per_mol": 332.2, "symmetry_number": 1, "searched": {"relaxations by the learned potential": 352, "constitutions ranked by DFT": 44, "forms that DFT began to relax": 18}, "B3LYP-D4_harmonic_wavenumbers_cm⁻¹": "47 98 98 140 160 172 186 201 221 234 238 242 269 285 301 348 461 464 472 491 537 548 582 600 607 608 625 637 753 759 808 834 865 877 938 980 1038 1105 1143 1227 1282 1292 1368 1475 1514 1616 1624 3161 3169 3176 3187 3820 3821 3824", "B3LYP-D4_atoms_Å": "Ta 0.000 0.000 0.000; O -0.549 -0.339 2.118; C -0.178 0.635 2.952; C -0.430 0.649 4.331; C 0.007 1.728 5.119; C 0.698 2.795 4.537; C 0.959 2.795 3.155; C 0.527 1.728 2.365; O 0.731 1.648 1.036; H -0.971 -0.188 4.781; H -0.196 1.728 6.194; H 1.037 3.633 5.152; H 1.497 3.623 2.686; O 1.728 -0.976 0.479; O 0.560 0.517 -1.634; O -0.900 -1.751 -0.395; O -1.795 0.967 -0.114; H 1.774 -1.325 1.380; H -1.315 -2.227 0.338; H -2.332 0.947 0.690", "its_clusters_with_outer_waters": [{"hydrogen_bonds_given_to_the_outer_waters": 3, "hydrogen_bonds_taken_from_them": 10, "ωB97M-V_charge_on_them_e": -0.62, "B3LYP-D4_bonds_to_the_centre_Å": {"phenolic O of C₆H₄O₂": [2.068, 2.242], "O": [1.808], "OH": [2.004, 2.015, 2.05]}, "ωB97M-V_chemical_potential_less_that_with_no_outer_waters_kJ_per_mol": -40.0}], "the_first_cluster's_B3LYP-D4_atoms_Å": "Ta 0.000 0.000 0.000; O -0.440 -0.538 2.132; C -0.014 0.369 3.032; C -0.115 0.219 4.418; C 0.362 1.233 5.265; C 0.935 2.391 4.730; C 1.040 2.551 3.338; C 0.568 1.545 2.494; O 0.625 1.604 1.147; H -0.565 -0.690 4.826; H 0.283 1.111 6.349; H 1.304 3.177 5.393; H 1.487 3.449 2.906; O 1.793 -0.908 0.404; O 0.573 0.698 -1.566; O -0.748 -1.808 -0.484; O -1.868 0.717 -0.102; H 1.803 -1.524 1.158; H -0.200 -2.614 -0.344; H -2.488 0.476 0.610; O 0.890 -2.857 2.452; H 0.317 -2.045 2.434; H 1.307 -2.872 3.325; O 0.854 -4.061 -0.095; H 1.034 -3.757 0.819; H 1.561 -3.659 -0.647; O 2.704 2.347 -1.809; H 1.908 1.757 -1.834; H 3.239 1.932 -1.096; O 1.175 -1.112 -3.556; H 0.318 -1.594 -3.565; H 1.009 -0.399 -2.892; O 2.674 -2.504 -1.611; H 2.445 -1.872 -0.883; H 2.193 -2.125 -2.382; O -3.178 -0.668 2.198; H -2.194 -0.677 2.277; H -3.351 -1.376 1.539; O -3.287 -2.541 0.118; H -3.244 -3.470 0.390; H -2.351 -2.300 -0.115; O -1.675 3.296 -1.100; H -0.768 3.567 -0.829; H -1.796 2.403 -0.697; O 0.942 3.923 -0.221; H 0.848 3.149 0.386; H 1.602 3.588 -0.867; O -1.359 -2.250 -3.115; H -1.193 -2.090 -2.151; H -1.440 -3.212 -3.195; O 3.856 0.866 0.315; H 4.647 0.362 0.075; H 3.130 0.190 0.375; O -1.411 2.680 -3.770; H -1.970 3.308 -4.250; H -1.520 2.925 -2.817"}], "run_times": ["a search by a learned potential (OrbMol-v2, with a cheap continuum), with single points by B3LYP-D4 in C-PCM water in PySCF, 2 runs (3 to 27 atoms): 18 to 505 s each on 8 vCPUs (AMD EPYC, Intel Xeon).", "relaxation of the likeliest forms by B3LYP-D4 in C-PCM water, in PySCF, 8 runs (21 to 26 atoms): 135 to 990 s each on 8 vCPUs (AMD EPYC).", "a search by a learned potential (OrbMol-v2, with a cheap continuum), with single points and forces by B3LYP-D4 in C-PCM water in PySCF, 3 runs (26 to 27 atoms): 764 to 1,189 s each on 8 vCPUs (AMD EPYC).", "a search by a learned potential (OrbMol-v2, with a cheap continuum and a closed-shell stand-in for the centre), with single points by B3LYP-D4 in C-PCM water in PySCF (24 atoms): 475 s on 8 vCPUs (AMD EPYC).", "a search by a learned potential (OrbMol-v2, with a cheap continuum and a closed-shell stand-in for the centre), with single points and forces by B3LYP-D4 in C-PCM water in PySCF, 3 runs (26 to 27 atoms): 652 to 1,101 s each on 8 vCPUs (AMD EPYC).", "relaxation of the likeliest forms by B3LYP-D4 in C-PCM water, in PySCF (3 atoms): 17 s on 4 vCPUs (AMD EPYC).", "vibrations by B3LYP-D4 in C-PCM water, in PySCF (3 atoms): 5 s on 4 vCPUs (AMD EPYC).", "def2-TZVPD single points in PySCF, in four functionals in SMD water, and in ωB97M-V also in C-PCM and a vacuum, 11 runs (3 to 21 atoms): 11 to 1,208 s each on 4 vCPUs (AMD EPYC, Intel Xeon).", "def2-TZVPD single points in PySCF, in four functionals in SMD water, and in ωB97M-V also in C-PCM and a vacuum, 4 runs (23 to 24 atoms): 718 to 1,009 s each on 8 vCPUs (AMD EPYC, Intel Xeon).", "vibrations by B3LYP-D4 in C-PCM water, in PySCF, 4 runs (18 to 21 atoms): 354 to 645 s each on 16 vCPUs (AMD EPYC).", "a search for forms with more bound waters by a learned potential (OrbMol-v2, with a cheap continuum), with single points by B3LYP-D4 in C-PCM water in PySCF, 2 runs (23 to 24 atoms): 84 to 86 s each on 8 vCPUs (AMD EPYC).", "a search of outer waters by a learned potential (OrbMol-v2, with a cheap continuum), 3 runs (56 to 57 atoms): 656 to 1,595 s each on 32 vCPUs (AMD EPYC, Intel Xeon).", "relaxation with outer waters by B3LYP-D4 in C-PCM water, in PySCF, 6 runs (56 to 57 atoms): 594 to 1,293 s each on 16 vCPUs (AMD EPYC, Intel Xeon).", "a search of outer waters by a learned potential (OrbMol-v2, with a cheap continuum), with a closed-shell stand-in for the centre, 3 runs (56 to 57 atoms): 1,359 to 1,779 s each on 32 vCPUs (AMD EPYC).", "def2-TZVPD single points in PySCF, in three functionals in SMD water, 3 runs (56 to 57 atoms): 1,140 to 1,380 s each on 32 vCPUs (AMD EPYC, Intel Xeon).", "vibrations with outer waters by B3LYP-D4 in C-PCM water, in PySCF, 6 runs (56 to 57 atoms): 1,703 to 3,702 s each on 32 vCPUs (AMD EPYC)."]}